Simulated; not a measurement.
{"formula": "Li2CdSn", "space_group": "Fm-3m", "property": "Bader charges", "method": {"name": "r²SCAN, with Bader's analysis of the density", "program": "our DFT code", "known_error": "In our tests on over 100 crystals, our DFT code's and VASP's mean charges of an element differed by 0.01 e in the median, and by about 0.3 e at most, in perchlorates, where our DFT code's match a calculation with all the electrons."}, "notes": ["A Bader charge is not an oxidation state: in a salt it's usually smaller, and in an alloy it also counts how the atoms share the space.", "Our own script averages the atoms' charges, and gives any maximum of the density on a bond between two like atoms of a non-metal or metalloid to those atoms.", "Electrons between the atoms, as in an electride, count as an atom's unless the density has a maximum there.", "The values leave out spin–orbit coupling.", "The remaining notes are on the crystal's structure and ground state.", "A real form can lie above another if it is made at high pressure or temperature. DFT can also misrank two forms, as r²SCAN puts rutile above anatase, and hcp Co above bcc."], "values": {"mean_charges_e": {"Li": 0.85, "Cd": -0.45, "Sn": -1.25}, "mean_basin_volumes_Å3": {"Li": 3.6, "Cd": 28.5, "Sn": 38.6}}, "structure": {"cell": {"a": 6.677}, "sites": [["Li", "8c", 0.25, 0.25, 0.25], ["Cd", "4a", 0, 0, 0], ["Sn", "4b", 0.5, 0.5, 0.5]], "relaxed_in": "r²SCAN", "starting_structure": "a calculated one from the Materials Project"}, "ground_state": {"method": "r²SCAN", "program": "our DFT code", "energy_above_hull_meV_per_atom": 39, "magnetic_order": "none"}, "notes_on_the_results": {"notes": ["The remaining notes are on the crystal's structure and ground state.", "The crystal lies 39 meV per atom above another structure of this formula, one built by analogy with a form of Li₂ZnSn, in space group F-43m."]}, "run_times": {"this_property": ["Our DFT code, r²SCAN single point with Bader charges (4 atoms, 14×14×14 k-mesh): 8 s on 4 vCPUs (AMD EPYC)."]}}